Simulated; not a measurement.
{"formula": "Ga2CrS4", "space_group": "P-1", "property": "lattice thermal conductivity", "of": {"temperature_K": 600}, "method": {"name": "the phonons' Boltzmann equation with three-phonon, four-phonon and isotope scattering but none by spins, and wave-like tunnelling between branches, on forces from r²SCAN+rVV10", "program": "The DFT code, phono3py 4.13 and FourPhonon 1.3, with our own scripts for the force constants", "known_error": "In our test of r²SCAN+rVV10 near 300 K on 14 crystals of layers or chains, and none of molecules, it was typically a factor of 1.4 from the measured value, and mostly too high. None of those was a metal or a magnet, or held hydrogen."}, "notes": ["The crystal is taken as perfectly ordered, and any mixing of its elements on one kind of site, as in a solid solution, would usually lower the conductivity, and greatly if their masses differ widely.", "The conductivity is a mean over directions, for the perfect lattice as it is at 0 K, whether or not that survives to this temperature.", "The force constants were fitted to the forces in 100 randomly displaced supercells, without the long-range forces of Born charges, for which the crystal's gap in r²SCAN+rVV10 is too narrow.", "Across weak bonds the value is the least sure: in three layered crystals, other random supercells moved it by 11 to 24%, and the ratio of the best direction to the worst by up to 37%.", "The forces are those of the antiferromagnetic state that was calculated, at 0 K. Heat that the spins carry is left out, and so is their scattering of phonons. That scattering would lower the lattice's part, above all where the spins are disordered. In our test at 300 K, MnF₂, MnO and MnTe, and NiO and Fe₂O₃ with a U, came out at 0.7 to 1.4 times their measured conductivities, but Cr₂O₃ at 3.4 times.", "The strongest bonds set the cubic forces' share, which says little of a loosely held atom.", "The carriers' medians are weighted by the heat that each mode carries, and that of the free path needn't be the product of the other two. These medians follow whichever modes still carry the heat, so more scattering can raise them.", "The carriers' speed along a direction is only its part that way, and the figures that name no direction are of the mean.", "Branches are counted from the lowest at each wavevector.", "The phonons' mesh has 1,615 wavevectors, and a listed mode's share of the heat is that of all its equivalent wavevectors together. The modes nearest Γ also stand for the longer waves that the mesh misses, so their shares, and those of the lowest frequencies, depend on the mesh.", "Tunnelling between branches is in the conductivity, and is left out of the shares of the heat and of the medians.", "The grains' walls are taken to scatter every phonon. The values by axis within one grain have the bulk crystal's tunnelling.", "An element's sites are numbered in the order in which the structure lists them.", "The heat capacity and the diffusivity too are the vibrations' alone.", "Wavevectors q are in the reciprocal axes of the conventional cell.", "The remaining notes are on the crystal's structure and ground state.", "The crystal's structure is within 0.1 Å of space group C2/m.", "r²SCAN+rVV10 can choose the wrong magnetic order, or give one to a crystal that really has none."], "caution": "The crystal's structure or ground state is in some doubt; see the notes after the results.", "structure": {"cell": {"a": 3.61, "b": 3.656, "c": 12.233, "alpha": 93.98, "beta": 90.06, "gamma": 119.01}, "sites": [["Ga", "2i", 0.3655, 0.73, 0.7122], ["Cr", "1a", 0, 0, 0], ["S", "2i", 0.3135, 0.6326, 0.3703], ["S", "2i", 0.3378, 0.6689, 0.8912]], "relaxed_in": "r²SCAN+rVV10", "starting_structure": "a calculated one from the Materials Project"}, "values": {"conductivity_W_per_m_K": 4.2, "conductivity_by_axis_W_per_m_K": {"a": 6.6, "b": 5.3, "c": 1.0}, "principal_conductivities_W_per_m_K": [0.98, 4.9, 6.6], "isotopically_pure_conductivity_W_per_m_K": 4.2, "conductivity_in_100_nm_grains_W_per_m_K": 3.1, "conductivity_by_axis_within_one_100_nm_grain_W_per_m_K": {"a": 5.1, "b": 4.0, "c": 0.57}, "frequency_below_which_heat_is_carried_in_100_nm_grains_cm-1": {"50%": 79, "90%": 131}, "percent_of_heat_by_the_lowest_three_branches_in_100_nm_grains": 51, "lattice_thermal_diffusivity_mm2_per_s": 2.1, "isochoric_heat_capacity_MJ_per_m3_K": 2.0, "heat_carriers": {"median_free_path_nm": 17, "median_speed_km_per_s": 2.5, "median_lifetime_ps": 6.0, "percent_of_heat_capacity_that_carries_half_the_heat": 2.2}, "heat_carriers_along_the_best_direction": {"median_speed_km_per_s": 2.1, "median_lifetime_ps": 5.9, "percent_of_heat_capacity_that_carries_half_the_heat": 1.7}, "heat_carriers_along_the_worst_direction": {"median_speed_km_per_s": 1.8, "median_lifetime_ps": 46, "percent_of_heat_capacity_that_carries_half_the_heat": 0.04}, "frequency_below_which_heat_is_carried_cm-1": {"50%": 66, "90%": 123}, "percent_of_heat_by_frequency_cm-1": {"0 to 20": 10, "20 to 40": 24, "40 to 60": 12, "60 to 80": 15, "80 to 100": 16, "100 to 120": 12, "120 to 140": 5, "140 to 160": 2, "over 160": 4}, "percent_of_heat_by_branch": {"1": 19, "2": 21, "3": 20, "4": 8, "5": 9, "6": 10, "7 to 21": 14}, "modes_that_carry_the_most_heat": [{"branch": 3, "at": "q = (1/19, 0, 0)", "equivalent_wavevectors": 2, "frequency_cm-1": 29, "speed_km_per_s": 5.2, "lifetime_ps": 48, "percent_of_heat": 2.2}, {"branch": 3, "at": "q = (1/19, −1/17, 0)", "equivalent_wavevectors": 2, "frequency_cm-1": 31, "speed_km_per_s": 5.0, "lifetime_ps": 34, "percent_of_heat": 1.6}, {"branch": 2, "at": "q = (1/19, 0, 0)", "equivalent_wavevectors": 2, "frequency_cm-1": 17, "speed_km_per_s": 3.3, "lifetime_ps": 72, "percent_of_heat": 1.3}, {"branch": 2, "at": "q = (1/19, −1/17, 0)", "equivalent_wavevectors": 2, "frequency_cm-1": 19, "speed_km_per_s": 3.2, "lifetime_ps": 62, "percent_of_heat": 1.1}, {"branch": 3, "at": "q = (1/19, 0, −1/5)", "equivalent_wavevectors": 2, "frequency_cm-1": 32, "speed_km_per_s": 4.5, "lifetime_ps": 34, "percent_of_heat": 1.1}, {"branch": 2, "at": "q = (0, 1/17, 0)", "equivalent_wavevectors": 2, "frequency_cm-1": 19, "speed_km_per_s": 3.1, "lifetime_ps": 55, "percent_of_heat": 0.9}, {"branch": 2, "at": "q = (0, 0, 1/5)", "equivalent_wavevectors": 2, "frequency_cm-1": 11, "speed_km_per_s": 1.9, "lifetime_ps": 130, "percent_of_heat": 0.9}, {"branch": 3, "at": "q = (0, 0, 1/5)", "equivalent_wavevectors": 2, "frequency_cm-1": 19, "speed_km_per_s": 3.2, "lifetime_ps": 47, "percent_of_heat": 0.9}], "heat_capacity_weighted_anharmonic_linewidth_percent_of_frequency": 3.1, "cubic_forces_at_classical_thermal_displacements_percent_of_harmonic": 28, "four_phonon_percent_of_heat_carrying_phonons_scattering": 13, "tunnelling_percent_of_conductivity": 4}, "ground_state": {"method": "r²SCAN+rVV10", "program": "dft", "energy_above_hull_meV_per_atom": 62, "magnetic_order": "antiferromagnetic", "kind_of_order_is_decided_in_this_method": false}, "notes_on_the_results": {"notes": ["The direction of the lowest principal value lies 2° from the normal to a and b.", "The conductivity would be 17% higher without four-phonon scattering, and 5% lower in the relaxation-time approximation.", "Our own correction for the longest sound waves, which phono3py's mesh samples poorly, gives 9% of the conductivity.", "Tunnelling isn't calculated again for the mean values without four-phonon scattering, with one isotope of each element and in grains, but is held at 0.17 W/(m K).", "By the fitted force constants, the lowest optical mode at Γ is 40 cm⁻¹, with 70% of its kinetic energy on Ga and 30% on S (29% on S1); and the lowest mode of the waves that double the cell, at q = (0, 0, 1/2), is 18 cm⁻¹, with 43% of its kinetic energy on S (29% on S2 and 14% on S1), 31% on Ga and 26% on Cr. Under 40 cm⁻¹ the fit can be off by tens of cm⁻¹, and can hide a weak instability.", "A separate calculation of its harmonic spectrum, by frozen waves, found no imaginary mode at its own wavevectors.", "The remaining notes are on the crystal's structure and ground state.", "The crystal's relaxation began in space group P-3m1 with 7 atoms in the primitive cell, and didn't keep that symmetry.", "Learned potentials relaxed some other structures of this formula and put them higher, and DFT didn't calculate them, so one may still be lower.", "The magnetic order is undecided, since the states that were compared may fill their orbitals differently.", "Calculated moments can open a gap as narrow as this crystal's in one that is really a metal, as r²SCAN's do in TaSe₂, though a real gap may also be wider."]}, "run_times": {"this_property": ["Drawing of randomly displaced supercells: 2 s on 4 vCPUs (AMD EPYC).", "r²SCAN+rVV10 single point, 104 runs (spin-polarised): from 32 s (42 atoms, 24 k-points) to 2.8 min (70 atoms, 16 k-points) on 16 vCPUs, summing to 1.8 h.", "phono3py and FourPhonon, phonon Boltzmann transport with three-phonon scattering and randomly sampled four-phonon processes, after a fit of force constants to given forces (7 atoms, 1,615 three-phonon q-points): 7.5 min on 16 vCPUs (Intel Xeon).", "Together these used 31 vCPU-hours."]}}